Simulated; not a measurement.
{"formula": "SrTiO3", "space_group": "Pm-3m", "property": "Bader charges", "method": {"name": "r²SCAN, with Bader's analysis of the density", "program": "our DFT code", "known_error": "In our tests on over 100 crystals, our DFT code's and VASP's mean charges of an element differed by 0.01 e in the median, and by about 0.3 e at most, in perchlorates, where our DFT code's match a calculation with all the electrons."}, "notes": ["A Bader charge is not an oxidation state: in a salt it's usually smaller, and in an alloy it also counts how the atoms share the space.", "Our own script averages the atoms' charges, and gives any maximum of the density on a bond between two like atoms of a non-metal or metalloid to those atoms.", "The remaining notes are on the crystal's structure and ground state.", "The gap in r²SCAN is typically 20 to 30% too narrow, by our tests."], "structure": {"cell": {"a": 3.907}, "sites": [["Sr", "1a", 0, 0, 0], ["Ti", "1b", 0.5, 0.5, 0.5], ["O", "3c", 0, 0.5, 0.5]], "relaxed_in": "r²SCAN", "starting_structure": "a measured one from the Crystallography Open Database"}, "values": {"mean_charges_e": {"Sr": 1.63, "Ti": 2.34, "O": -1.32}, "mean_basin_volumes_Å3": {"Sr": 15.5, "Ti": 6.6, "O": 12.5}}, "ground_state": {"method": "r²SCAN", "program": "our DFT code", "energy_above_hull_meV_per_atom": 0, "magnetic_order": "none"}, "run_times": {"this_property": ["Our DFT code, r²SCAN single point with Bader charges (5 atoms, 686 k-points): 4 s on 4 vCPUs (Intel Xeon)."]}}